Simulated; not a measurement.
{"formula": "Pd2OF2", "space_group": "P1", "property": "effective masses", "method": {"name": "r²SCAN without spin–orbit coupling or phonons, as the bare bands' conductivity masses, averaged over each edge's carriers at 300 K", "program": "The DFT code and BoltzTraP2 26.3.1"}, "notes": ["By the lengths of its bonds it only just counts as layered, so the mass within its layers needn't be that of separate sheets.", "A carrier's mass is the harmonic mean over directions.", "The distance to the next band is the least at one k-point, among the states within 0.1 eV of the edge.", "Coordinates of k are in the reciprocal axes of the conventional cell."], "caution": "Some of these results are doubtful; see the notes after them.", "structure": {"cell": {"a": 4.698, "b": 5.317, "c": 5.832, "alpha": 77.74, "beta": 72.34, "gamma": 82.44}, "sites": [["Pd", "1a", 0, 0, 0], ["Pd", "1a", 0.1703, 0.5443, 0.6361], ["Pd", "1a", 0.4435, 0.3321, 0.9977], ["Pd", "1a", 0.684, 0.0355, 0.6287], ["O", "1a", 0.8459, 0.2898, 0.7746], ["O", "1a", 0.8827, 0.7715, 0.8281], ["F", "1a", 0.0348, 0.2498, 0.2081], ["F", "1a", 0.1801, 0.7157, 0.1953], ["F", "1a", 0.4566, 0.2985, 0.4303], ["F", "1a", 0.5204, 0.7744, 0.5094]], "relaxed_in": "r²SCAN", "starting_structure": "a calculated one from the Open Quantum Materials Database"}, "values": {"electron_mass_mₑ": 2.3, "electron_masses_by_direction_mₑ": {"at 23° from [1−10]": 1.2, "at 10° from [11−1]": 3.3, "at 14° from [011]": 5.1}, "electron_mass_within_layers_mₑ": 1.9, "electron_density_of_states_mass_mₑ": 3.7, "effective_density_of_conduction_states_at_300_K_per_cm3": 1.8e+20, "conduction_bottom_at": "near k = (0.41, 0.45, 0.22)", "distance_to_the_next_conduction_band_eV": 0.78, "hole_mass_mₑ": 3.8, "hole_masses_by_direction_mₑ": {"at 11° from a": 2.4, "at 14° from the normal to the ab plane": 2.9, "at 8° from the normal to the ac plane": 29}, "hole_mass_within_layers_mₑ": 4.4, "hole_density_of_states_mass_mₑ": 6.5, "effective_density_of_valence_states_at_300_K_per_cm3": 4.2e+20, "valence_top_at": "zone-boundary point k = (0, 0, 0.5)", "distance_to_the_next_valence_band_eV": 0.23}, "ground_state": {"method": "r²SCAN", "program": "dft", "energy_above_hull_meV_per_atom": 134, "magnetic_order": "none"}, "notes_on_the_results": {"notes": ["The gap of these bands, 0.21 eV, is well under HSE06's with spin–orbit coupling, 1.28, so their edges may be other states than the real ones, or have other shapes.", "The remaining notes are on the crystal's structure and ground state.", "Another structure of this formula, one from OQMD in space group I4_1/amd, lies 26 meV per atom below the crystal.", "In r²SCAN, a gap as narrow as this crystal's is often half the real one, or less."], "on_the_method": {"known_error": "We have no test on bands as narrow as its holes', whose masses depend strongly on the functional, and whose real carriers often hop as small polarons."}}, "run_times": {"this_property": ["r²SCAN single point with band energies, 5 runs (10 atoms, 180 k-points): from 12 s (bands at 218 k-points) to 27 s (bands at 292 k-points) on 16 vCPUs (AMD EPYC), summing to 83 s.", "r²SCAN single point with band energies (10 atoms, 180 k-points, bands at 1 k-point): 19 s on 4 vCPUs (AMD EPYC).", "BoltzTraP2, band interpolation and Boltzmann transport (10 atoms, 4 bands, 742 irreducible k-points): 15 s on 4 vCPUs (Intel Xeon).", "Together these used 24 vCPU-minutes."]}}